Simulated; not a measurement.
{"fragment": "CO", "formula": "CO", "covered_by": "CH3C*, 5 in the cell, or 4.8 a nm²", "face": "Ir(111)", "about": "Part of a network of reactions for the thermal atomic layer deposition of Ir on itself. The slab was cut from the crystal at rev-vdW-DF2's lattice (a = 3.859 Å), and is 11.1 Å thick, with its lowest 67% of atoms held. In rev-vdW-DF2's tests of this slab with Cl, CO and an adatom, a finer k-mesh than the energies' moved an energy of adsorption by up to 0.02 eV (1.0%), a wider cell (where the site was the same) by 0.05 eV (2.3%), and more held layers by 0.06 eV (2.9%), where the percentages are of those energies' mean size.", "method": "Plane-wave PAW DFT in our DFT code. rev-vdW-DF2 made the structures and vibrations, from starts that learned potentials proposed, and r²SCAN+rVV10, optB88-vdW and RPBE are single points on those structures. optB88-vdW is close kin to rev-vdW-DF2, so their agreement shows little. RPBE has no dispersion, so it binds large fragments too weakly, to the slab and to each other. A star marks what is adsorbed. Energies are electronic, with no zero-point energy unless they say so. PET-MAD ran with D3 dispersion. The slab is Ir96, with its lowest 64 atoms held, in a cell of 1.03 nm² by 27.5 Å, with a dipole correction. Its k-mesh is 2×2 shifted for structures and 3×3 shifted for energies, which are extrapolated from a Gaussian smearing of 0.2 eV. Each energy had a search for lower electronic states. rev-vdW-DF2's also tested for a magnet, and the other methods have spin only where it found one. In a bond or a structure the slab's atoms are marked (s) and the layer's (l), and z is from the slab's highest atom under the layer alone. Atoms count as bonded within 1.22 times the sum of their covalent radii plus 0.1 Å, and hollows of different stacking aren't told apart. Wavenumbers are with the slab held still, so by the reduced mass the stretch of a bond to one of its atoms is too low, by up to about half where that atom is much the lighter. The layer is held still too, so the stretch of a heavy atom's bond to one of its light atoms can be several times too low. The layer's copies are spectators, and whatever the equation names is added to them. Every structure has that same count, which stay whole on the slab but are arranged anew, and its energy is taken against the layer alone, as its own search arranged it, which needn't be the lowest way. What is added can squeeze the spectators into the rest of a small cell, which can cost more than on a wide face at this coverage. Only a metal atom that is added, bare or in a complex, may bond to spectators, and not if one of its ligands is their like. Any other bond to one counts as another species, and so as another step. Whether such a layer would form, or last at a process's temperature, isn't tested here.", "the_layer_alone_in_rev-vdW-DF2": {"copies_by_their_bonds": {"C to 3 Ir": 5}}, "known_errors": ["Against 9 binding energies of H, O and small molecules on Ru, Rh and Ir, derived from measurements, the mean absolute error was 0.33 eV (29% of the mean size) in rev-vdW-DF2, 0.49 (43%) in r²SCAN+rVV10, 0.33 (29%) in optB88-vdW and 0.29 (25%) in RPBE. In rev-vdW-DF2, all of them were too strong. RPBE's error is mostly that of NH₃ and two alkanes, which it binds too weakly or not at all. In rev-vdW-DF2, 7 differences between them of over 0.2 eV (0.61 on average) were 25% off, and 100% had the right sign. So rev-vdW-DF2 missed our pass mark (0.2 eV and 25%, with differences under 50% off and 85% right in sign). Trends between faces are barely tested. No measured case had a halogen, a precursor or a large ligand, or was on Mo or a compound.", "That check is of clean faces. Among spectators only two values were checked, water's binding among O on Ru and CO's barrier to burning among O on Rh (with 0.44 of a layer, against the measured 0.5), and the mean absolute error was 0.18 eV (20% of the mean size) in rev-vdW-DF2, 0.33 (37%) in r²SCAN+rVV10, 0.18 (21%) in optB88-vdW and 0.27 (30%) in RPBE. These are too few for a pass.", "A lower arrangement may exist. A fragment that is no step's reactant has seldom had such a start.", "Of 161 random states and tops on covered faces, a search twice as long from another seed found one lower by over 0.1 eV for 29 (18%), by 1.12 eV at most, and only a higher one for 25. It found one for 1 of the 2 that had none.", "In 14 random cases with no spin in the narrower cells, VASP's r²SCAN+rVV10 gave the saddles' heights over their two ends within 0.008 eV of this program's on average (1.0% of their mean size), and 0.04 eV at worst."], "search": "The learned potential PET-MAD relaxed 72 starts, and then 32 changes to the lowest. Another learned potential relaxed the lowest again. DFT relaxed 5 of the proposed structures.", "reaction": "CO(g) → CO*", "its_energy_eV": {"covered": {"rev-vdW-DF2": -2.02, "r²SCAN+rVV10": -2.25, "optB88-vdW": -2.0, "RPBE": -1.53, "range": "0.72 eV, 37% of their mean size (0.25 eV without RPBE)", "signs": "agree"}, "clean": {"rev-vdW-DF2": -2.18, "r²SCAN+rVV10": -2.43, "optB88-vdW": -2.13, "RPBE": -1.8}}, "rise_from_the_clean_face_eV": {"rev-vdW-DF2": 0.16, "r²SCAN+rVV10": 0.18, "optB88-vdW": 0.13, "RPBE": 0.27, "range": "0.14 eV, 76% of their mean size (0.05 eV without RPBE)", "signs": "agree"}, "in_rev-vdW-DF2": {"bonded": "C to 1 Ir", "bonded_on_the_clean_face": "C to 1 Ir", "bonds_to_the_slab_Å": {"C1–Ir(s)": [1.83]}, "own_bonds_Å": {"C1–O2": 1.16}, "bader_charge_e": -0.19, "bader_charges_e": {"C1": 0.94, "O2": -1.13}, "work_function_eV": {"the_layer_alone": 4.08, "with_it": 4.25}, "wavenumbers_cm-1": "60 63 453 457 507 1958", "to_the_nearest_spectators_Å": ["O2–H(l) 3.14", "O2–H(l) 3.31", "O2–H(l) 3.33"], "structure_Å": "C1 0.00 0.00 1.89; O2 -0.01 0.02 3.05; Ir(s) 0.00 -0.03 0.06; H(l) 0.43 3.13 3.04; H(l) -0.29 -3.28 2.97; H(l) -2.49 2.24 3.12"}, "run_times": ["a search for a fragment's layers with the learned potential PET-MAD (156 atoms): 2,555 s on 16 vCPUs (AMD EPYC).", "anneals by molecular dynamics, and relaxations with a learned potential, and not DFT (121 atoms): 56 s on one shared H100.", "relaxations with a learned potential, and not DFT, 2 runs (121 to 123 atoms): 1 s each on one shared H100.", "rev-vdW-DF2 relaxation of a slab in our DFT code, 9 runs (121 to 123 atoms): 77 to 342 s each on 16 vCPUs (AMD EPYC, Intel Xeon).", "rev-vdW-DF2 single point on a slab in our DFT code, with a search for lower electronic states, 3 runs (121 to 123 atoms): 74 to 663 s each on 16 vCPUs (AMD EPYC).", "a search for a fragment's poses with the learned potential PET-MAD (98 atoms): 158 s on 16 vCPUs (AMD EPYC).", "a search for a fragment's poses among spectators with the learned potential PET-MAD (123 atoms): 420 s on 16 vCPUs (AMD EPYC).", "r²SCAN+rVV10 single point on a slab in our DFT code, with a search for lower electronic states, 2 runs (121 to 123 atoms): 223 to 302 s each on 16 vCPUs (AMD EPYC, Intel Xeon).", "optB88-vdW single point on a slab in our DFT code, with a search for lower electronic states, 2 runs (121 to 123 atoms): 69 to 183 s each on 16 vCPUs (AMD EPYC, Intel Xeon).", "RPBE single point on a slab in our DFT code, with a search for lower electronic states, 2 runs (121 to 123 atoms): 62 to 232 s each on 16 vCPUs (AMD EPYC, Intel Xeon).", "rev-vdW-DF2 force constants of an adsorbate by finite differences in our DFT code (123 atoms): 343 s on 16 vCPUs (AMD EPYC)."]}